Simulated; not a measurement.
{"material": "amorphous SiO₂/largely crystalline HfO₂ with an oxide layer of 75% Al and 25% Ti", "family": "dipole layers between amorphous silica and largely crystalline hafnia", "design": {"dopant": "Al", "codopant": "Ti", "share": 25}, "added_cations_1e14_per_cm2": {"Al": 5.44, "Ti": 1.81}, "method": "Learned potentials made this structure. NEP89 quenched the two films, and PET-MAD relaxed them, and then, with every mass set to 25 u, melted the middle of the stack at 5000 K, held it at 3200 K for 4.5 ps, cooled it to 1400 K in 9 ps and then to 100 K, and relaxed it. r²SCAN at 500 eV (PAW, Γ point, dipole correction) then relaxed it for up to 12 steps, towards 0.12 eV/Å. Atoms tagged 0 stayed where the potentials put them, and those tagged 2 moved as one body. The undoped stacks' and crystalline oxides' values were calculated beforehand in the DFT code, with the same PAW files. A threshold shift is the vacuum step of a blank, which is the same stack with a layer of HfO₂, less this stack's.", "check_against_measurements": "This method missed its check: for six elements, differences between mean shifts were 0.32 V off, where 0.25 was allowed and predicting no change gives 0.44. That supports a large change's direction, and not its size. The other quantities are unchecked. Measured with Al alone, in other stacks: +40 mV for each 10¹⁴/cm² (Suarez-Segovia et al., IEEE Electron Device Letters), and +0.12 V for 0.56 nm of its oxide (Zheng et al., IEEE Transactions on Electron Devices, 2022). Measured with Ti alone, in other stacks: about +0.25 V for 1 nm of its oxide (Maeng et al., Applied Physics Letters 96, 082905, 2010).", "limits": "There is no silicon channel, gate metal or fixed charge, and the layer was put at the interface by hand. The potentials have no explicit long-range electrostatics. PET-MAD's energies favour large dipoles more than r²SCAN's do, so it probably exaggerates differences between layers. The slab's free faces can set its gap. The melt's height is fixed by an assumed volume for each oxide, which the added thickness mostly repeats.", "note": "This is one small glass. Its step scatters from glass to glass by 0.6 to 1.2 V, depending on the layer, so only the mean of many is a prediction. A state's shares are as the DFT code divides it among the atoms, and another division would give other shares.", "zero_of_the_shifts": "The blank only adds HfO₂ to HfO₂, which should shift nothing, yet its vacuum step lies 0.26 ± 0.05 V from that of the stack with no layer, for an unknown cause. So the zero of these shifts is unsure by about that much, and those from the blank were mostly more negative than the measured ones.", "threshold_shift_of_all_cells_V": {"mean": 0.167, "standard_error": 0.069, "cells": 128, "mean_from_the_stack_with_no_layer": 0.431}, "r2SCAN": {"vacuum_step_hafnia_less_silica_eV": -1.442, "slab_gap_eV": 2.708, "highest_filled_state_shares": {"O": 0.94, "Si": 0.0, "Hf": 0.05, "Al": 0.01, "Ti": 0.0}, "lowest_empty_state_shares": {"O": 0.18, "Si": 0.01, "Hf": 0.01, "Al": 0.0, "Ti": 0.79}, "threshold_shift_V": -0.387, "largest_force_left_eV_per_angstrom": 0.109, "dopants": {"Al": {"effective_coordination_number": 4.04, "oxygen_bond_angstrom": 1.786, "share_of_its_oxygens_on_Si": 0.48, "share_of_its_oxygens_on_Hf": 0.48}, "Ti": {"effective_coordination_number": 4.27, "oxygen_bond_angstrom": 1.869, "share_of_its_oxygens_on_Si": 0.6, "share_of_its_oxygens_on_Hf": 0.5}}, "Si_O_Si_bridges": 40, "oxygens_on_one_Si": 17, "O_O_bonds": 0}, "structure_from_the_learned_potentials": {"cell_angstrom": [10.5, 10.5, 29.0], "elements": "O O Si O O Si O O O O Si Si O Si O O Si Si Si O Si O O O Si Si O O O O Si Si O O O O Si O O O O O Si O Si Si O Si O O O O Si O O O O O O O O Si O Si Si Si O O Si O O O O O Hf O O O O O O Hf Hf Hf Hf O Hf Hf O O O O O O O Hf O Hf O O O O O O Hf O Hf Hf O O Hf O Hf O O O O O Hf Hf Hf O O Hf O O O Hf O O O Hf Hf O O Hf O O O O Hf Hf O O Al Ti O O O Al O O O O Al Al Al Al O Ti O O O O O", "tags": "100111001101111001110010100101000110100000010100001100010110011111110101211221212111122111112222212112211222112221221111111122221112212212112222111111111111111111111", "positions_angstrom": [[9.036, 4.513, 12.613], [4.109, 6.675, 7.61], [1.584, 4.051, 8.133], [8.658, 9.949, 12.516], [7.125, 5.674, 11.361], [1.615, 2.894, 10.748], [2.352, 7.379, 5.857], [8.678, 5.124, 7.75], [4.543, 1.22, 10.637], [8.288, 3.84, 9.728], [1.629, 8.667, 6.577], [8.324, 5.954, 12.435], [3.384, 8.327, 12.469], [2.177, 8.382, 9.727], [6.094, 9.331, 12.327], [1.655, 8.47, 8.203], [7.398, 9.168, 8.666], [3.047, 6.902, 11.878], [7.324, 10.022, 11.571], [2.095, 1.599, 9.892], [3.836, 0.393, 6.435], [2.869, 3.189, 7.665], [3.762, 5.767, 12.859], [0.127, 3.354, 7.969], [3.731, 6.167, 14.574], [7.943, 5.652, 6.386], [7.91, 9.407, 5.566], [0.862, 8.314, 10.685], [6.96, 10.434, 7.746], [3.046, 7.053, 10.251], [5.672, 6.67, 8.03], [6.789, 10.482, 6.125], [5.194, 10.15, 5.885], [3.077, 9.681, 9.97], [8.034, 6.596, 13.894], [5.534, 3.272, 6.791], [0.338, 7.496, 11.97], [0.074, 8.82, 6.089], [6.182, 8.06, 8.725], [6.534, 6.389, 6.698], [7.602, 4.289, 5.514], [2.514, 9.981, 6.183], [3.943, 3.288, 6.436], [5.708, 2.2, 12.952], [9.007, 8.393, 6.292], [6.929, 0.002, 16.37], [3.984, 0.674, 8.04], [2.973, 6.073, 6.604], [8.116, 2.613, 7.417], [3.692, 1.853, 5.681], [0.079, 2.667, 11.347], [1.646, 4.187, 9.747], [9.042, 3.619, 8.265], [3.614, 4.779, 5.782], [7.008, 1.477, 5.481], [2.573, 3.313, 11.958], [8.846, 6.849, 5.739], [2.863, 4.601, 14.698], [8.751, 2.122, 13.424], [8.65, 8.45, 7.89], [5.913, 5.393, 8.998], [3.437, 0.706, 9.592], [7.079, 1.067, 11.138], [9.831, 3.143, 12.714], [5.765, 1.999, 11.361], [6.854, 4.618, 10.127], [9.404, 6.885, 11.65], [5.472, 0.483, 17.0], [7.038, 2.917, 6.251], [7.814, 9.368, 10.18], [1.665, 5.462, 7.355], [5.899, 3.424, 10.62], [0.536, 5.991, 23.513], [6.905, 3.544, 18.279], [2.887, 7.704, 19.244], [8.177, 7.732, 21.504], [5.456, 0.737, 21.699], [4.508, 5.721, 15.986], [8.221, 2.48, 23.459], [7.326, 0.614, 14.886], [0.531, 2.491, 23.518], [7.793, 7.923, 19.502], [8.072, 4.618, 19.444], [8.409, 7.399, 15.741], [6.056, 4.363, 16.738], [0.529, 9.494, 23.519], [6.929, 4.231, 23.086], [0.18, 3.019, 18.156], [1.875, 4.118, 17.591], [0.115, 0.907, 18.59], [10.3, 6.781, 16.095], [0.363, 0.68, 14.125], [8.177, 4.229, 21.501], [8.221, 9.477, 23.464], [5.456, 4.236, 21.696], [1.679, 7.742, 23.09], [0.206, 0.739, 21.702], [1.817, 0.558, 19.598], [2.926, 7.748, 21.503], [4.476, 2.386, 19.866], [9.333, 9.144, 15.247], [8.177, 0.728, 21.506], [5.456, 7.74, 21.698], [9.156, 2.62, 19.755], [3.231, 3.94, 19.237], [0.204, 7.741, 21.703], [4.341, 2.487, 21.985], [6.927, 7.732, 23.089], [4.918, 7.474, 14.465], [6.836, 9.881, 19.32], [1.677, 0.741, 23.093], [8.226, 5.976, 23.459], [9.592, 2.486, 21.987], [1.381, 6.802, 18.433], [5.78, 2.485, 23.513], [2.972, 9.493, 23.464], [3.23, 0.688, 18.173], [1.661, 2.719, 19.647], [8.684, 0.598, 19.236], [0.926, 8.237, 15.228], [3.411, 0.332, 16.107], [8.823, 7.637, 17.826], [4.224, 9.503, 19.915], [5.105, 0.524, 19.101], [2.927, 4.24, 21.5], [2.977, 5.992, 23.454], [2.974, 2.495, 23.462], [9.594, 5.986, 21.987], [2.437, 7.066, 14.903], [10.388, 2.481, 16.337], [6.822, 6.189, 19.435], [9.59, 9.488, 21.99], [6.926, 0.732, 23.09], [6.827, 6.301, 16.595], [5.783, 5.985, 23.51], [4.344, 5.988, 21.982], [3.781, 5.848, 19.756], [0.206, 4.236, 21.702], [9.328, 9.386, 19.939], [9.406, 6.25, 19.897], [1.682, 4.239, 23.088], [4.34, 9.489, 21.989], [5.779, 9.485, 23.517], [2.927, 0.746, 21.507], [10.207, 6.455, 18.121], [5.352, 7.482, 16.346], [4.286, 3.546, 17.359], [9.567, 4.732, 18.002], [0.439, 8.33, 13.314], [7.024, 2.209, 14.063], [1.878, 9.67, 16.176], [1.605, 9.177, 19.659], [8.084, 0.529, 17.344], [1.489, 6.216, 12.214], [2.924, 3.74, 16.243], [0.832, 2.121, 14.973], [2.105, 4.491, 13.107], [4.749, 8.956, 13.365], [6.782, 8.852, 16.185], [9.186, 0.093, 14.076], [2.531, 2.107, 15.561], [4.223, 8.018, 17.58], [0.615, 3.475, 13.749], [6.706, 3.408, 15.245], [4.348, 10.131, 14.578]]}, "structure_after_r2SCAN": {"cell_angstrom": [10.5, 10.5, 29.0], "elements": "O O Si O O Si O O O O Si Si O Si O O Si Si Si O Si O O O Si Si O O O O Si Si O O O O Si O O O O O Si O Si Si O Si O O O O Si O O O O O O O O Si O Si Si Si O O Si O O O O O Hf O O O O O O Hf Hf Hf Hf O Hf Hf O O O O O O O Hf O Hf O O O O O O Hf O Hf Hf O O Hf O Hf O O O O O Hf Hf Hf O O Hf O O O Hf O O O Hf Hf O O Hf O O O O Hf Hf O O Al Ti O O O Al O O O O Al Al Al Al O Ti O O O O O", "tags": "100111001101111001110010100101000110100000010100001100010110011111110101211221212111122111112222212112211222112221221111111122221112212212112222111111111111111111111", "positions_angstrom": [[9.15, 4.583, 12.567], [4.109, 6.675, 7.61], [1.584, 4.051, 8.133], [8.811, 10.035, 12.453], [7.207, 5.721, 11.332], [1.712, 2.931, 10.745], [2.352, 7.379, 5.857], [8.678, 5.124, 7.75], [4.638, 1.221, 10.621], [8.3, 3.846, 9.728], [1.629, 8.667, 6.577], [8.423, 6.015, 12.383], [3.523, 8.405, 12.416], [2.241, 8.41, 9.7], [6.239, 9.417, 12.319], [1.655, 8.47, 8.203], [7.398, 9.168, 8.666], [3.163, 6.982, 11.835], [7.453, 10.102, 11.544], [2.176, 1.625, 9.908], [3.836, 0.393, 6.435], [2.869, 3.189, 7.665], [3.886, 5.837, 12.789], [0.127, 3.354, 7.969], [3.893, 6.249, 14.507], [7.943, 5.652, 6.386], [7.91, 9.407, 5.566], [0.956, 8.373, 10.684], [6.96, 10.434, 7.746], [3.128, 7.095, 10.212], [5.672, 6.67, 8.03], [6.789, 10.482, 6.125], [5.194, 10.15, 5.885], [3.14, 9.701, 9.953], [8.155, 6.678, 13.834], [5.534, 3.272, 6.791], [0.434, 7.544, 11.953], [0.074, 8.82, 6.089], [6.182, 8.06, 8.725], [6.534, 6.389, 6.698], [7.602, 4.289, 5.514], [2.514, 9.981, 6.183], [3.943, 3.288, 6.436], [5.81, 2.203, 12.947], [9.007, 8.393, 6.292], [7.14, 0.083, 16.304], [3.984, 0.674, 8.04], [2.973, 6.073, 6.604], [8.116, 2.613, 7.417], [3.692, 1.853, 5.681], [0.184, 2.703, 11.339], [1.681, 4.214, 9.736], [9.042, 3.619, 8.265], [3.614, 4.779, 5.782], [7.008, 1.477, 5.481], [2.695, 3.375, 11.924], [8.846, 6.849, 5.739], [3.007, 4.71, 14.642], [8.893, 2.196, 13.39], [8.65, 8.45, 7.89], [5.913, 5.393, 8.998], [3.502, 0.723, 9.6], [7.188, 1.142, 11.099], [9.96, 3.228, 12.693], [5.842, 2.024, 11.351], [6.88, 4.648, 10.125], [9.508, 6.935, 11.597], [5.697, 0.582, 16.93], [7.038, 2.917, 6.251], [7.861, 9.4, 10.157], [1.665, 5.462, 7.355], [5.924, 3.472, 10.653], [0.829, 6.103, 23.41], [7.15, 3.68, 18.178], [3.125, 7.819, 19.152], [8.469, 7.844, 21.402], [5.749, 0.849, 21.597], [4.681, 5.81, 15.918], [8.514, 2.592, 23.356], [7.505, 0.687, 14.818], [0.824, 2.603, 23.415], [8.045, 8.046, 19.415], [8.327, 4.734, 19.349], [8.604, 7.491, 15.663], [6.264, 4.46, 16.642], [0.822, 9.606, 23.417], [7.222, 4.344, 22.983], [0.425, 3.135, 18.064], [2.114, 4.232, 17.52], [0.368, 1.017, 18.489], [10.495, 6.861, 16.0], [0.549, 0.78, 14.026], [8.469, 4.342, 21.398], [8.514, 9.589, 23.362], [5.748, 4.349, 21.593], [1.971, 7.854, 22.988], [0.499, 0.851, 21.599], [2.037, 0.678, 19.534], [3.219, 7.86, 21.401], [4.749, 2.51, 19.771], [9.521, 9.256, 15.203], [8.469, 0.841, 21.403], [5.748, 7.852, 21.595], [9.407, 2.733, 19.654], [3.477, 4.047, 19.151], [0.497, 7.854, 21.601], [4.633, 2.599, 21.882], [7.22, 7.844, 22.986], [5.108, 7.515, 14.358], [7.097, 10.0, 19.233], [1.969, 0.854, 22.991], [8.518, 6.088, 23.356], [9.885, 2.598, 21.885], [1.619, 6.962, 18.293], [6.072, 2.597, 23.41], [3.265, 9.605, 23.361], [3.464, 0.792, 18.117], [1.906, 2.831, 19.578], [8.944, 0.705, 19.132], [1.113, 8.342, 15.188], [3.603, 0.434, 16.064], [9.039, 7.73, 17.731], [4.513, 9.585, 19.814], [5.351, 0.632, 19.018], [3.22, 4.352, 21.397], [3.27, 6.104, 23.352], [3.267, 2.607, 23.359], [9.887, 6.098, 21.884], [2.631, 7.194, 14.839], [10.605, 2.579, 16.257], [7.089, 6.307, 19.389], [9.883, 9.601, 21.888], [7.218, 0.844, 22.988], [7.015, 6.4, 16.513], [6.076, 6.097, 23.407], [4.637, 6.1, 21.879], [4.027, 5.962, 19.634], [0.499, 4.348, 21.599], [9.595, 9.498, 19.83], [9.688, 6.354, 19.791], [1.974, 4.351, 22.986], [4.632, 9.601, 21.886], [6.072, 9.597, 23.414], [3.22, 0.858, 21.404], [10.445, 6.567, 18.008], [5.544, 7.585, 16.24], [4.518, 3.61, 17.258], [9.812, 4.842, 17.895], [0.544, 8.38, 13.293], [7.17, 2.268, 14.007], [2.05, 9.808, 16.114], [1.88, 9.301, 19.63], [8.315, 0.622, 17.25], [1.606, 6.287, 12.191], [3.143, 3.83, 16.168], [1.038, 2.205, 14.894], [2.246, 4.584, 13.051], [4.889, 9.017, 13.32], [6.986, 8.939, 16.111], [9.37, 0.182, 14.009], [2.739, 2.201, 15.474], [4.417, 8.154, 17.463], [0.756, 3.578, 13.702], [6.902, 3.517, 15.145], [4.526, 10.154, 14.569]]}, "run_times": ["melt and quench of 2 cells with the learned potential PET-MAD, 64 runs (165 atoms): 2,324 to 6,083 s each on 4 vCPUs (AMD EPYC, Intel Xeon).", "r²SCAN relaxation, 128 runs (165 atoms): 109 to 715 s each on 16 vCPUs (AMD EPYC, Intel Xeon).", "HSE06 single point, 4 runs (165 atoms): 461 to 932 s each on 16 vCPUs (AMD EPYC, Intel Xeon)."]}